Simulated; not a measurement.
{"formula": "Ca2AsI", "space_group": "R-3m", "property": "Seebeck coefficient against doping and temperature", "of": {"carriers": "holes"}, "method": {"name": "Boltzmann equation at a constant relaxation time, on r²SCAN's bands with spin–orbit coupling and without rVV10", "program": "The DFT code and BoltzTraP2 26.3.1", "known_error": "In our only tests with gaps over 1 eV in r²SCAN, on three oxides and TiCoSb, whose gaps reach 2.2 eV, it fell short of all 14 measured coefficients, typically by a third."}, "notes": ["BoltzTraP2 interpolated the bands from 208 k-points that symmetry leaves distinct, and misses further points near the edges by about 1 meV.", "Each mass is that of one parabolic band with as many holes and the same conductivity or Seebeck coefficient.", "The values without an axis are for grains of all orientations side by side.", "While one sign of carrier conducts, the coefficient depends on how the relaxation time changes with energy, and not on its length. The second set of values has scattering in proportion to the density of states, which in doped crystals missed measurements by more, nearly always falling short, and sometimes had the wrong sign.", "Doping only moves the Fermi level in the static crystal's bands, which is crude at 10²¹ per cm³. Phonon drag and polarons are left out, and whether the crystal can be so doped or so heated isn't calculated.", "The remaining notes are on the crystal's structure and ground state.", "The gap in r²SCAN+rVV10 is typically 20 to 30% too narrow, by our tests."], "caution": "Some of these results are doubtful; see the notes after them.", "structure": {"cell": {"a": 4.361, "c": 22.166}, "sites": [["Ca", "6c", 0, 0, 0.2683], ["As", "3a", 0, 0, 0], ["I", "3b", 0, 0, 0.5]], "relaxed_in": "r²SCAN+rVV10", "starting_structure": "a measured one from the Crystallography Open Database"}, "values": {"net_doping_per_cm3": [1e+18, 1e+19, 1e+20, 1e+21], "seebeck_coefficient_microvolt_per_K": {"300 K": [488, 296, 143, 82], "600 K": [658, 461, 280, 159], "900 K": [763, 565, 373, 210]}, "seebeck_coefficient_with_scattering_by_density_of_states_microvolt_per_K": {"300 K": [394, 203, 48, 11], "600 K": [524, 327, 144, 44], "900 K": [615, 417, 227, 93]}, "seebeck_coefficient_by_axis_microvolt_per_K": {"a": {"300 K": [485, 293, 141, 92], "600 K": [667, 470, 291, 172], "900 K": [776, 578, 386, 220]}, "c": {"300 K": [502, 310, 148, 25], "600 K": [616, 418, 228, 57], "900 K": [676, 478, 282, 102]}}, "conductivity_over_relaxation_time_1e18_per_ohm_m_s": {"300 K": [0.023, 0.22, 1.7, 10], "600 K": [0.014, 0.14, 1.3, 10], "900 K": [0.011, 0.11, 1.1, 9.7]}, "conductivity_over_relaxation_time_by_axis_1e18_per_ohm_m_s": {"a": {"300 K": [0.028, 0.27, 2.0, 13], "600 K": [0.017, 0.17, 1.6, 13], "900 K": [0.015, 0.15, 1.4, 13]}, "c": {"300 K": [0.013, 0.13, 1.1, 4.8], "600 K": [0.0075, 0.074, 0.67, 3.5], "900 K": [0.0043, 0.043, 0.41, 2.5]}}, "undoped_seebeck_coefficient_microvolt_per_K": {"900 K": -748}, "undoped_seebeck_coefficient_with_scattering_by_density_of_states_microvolt_per_K": {"900 K": -880}, "undoped_seebeck_coefficient_by_axis_microvolt_per_K": {"a": {"900 K": -666}, "c": {"900 K": -961}}, "undoped_conductivity_over_relaxation_time_1e18_per_ohm_m_s": {"900 K": 0.00023}, "undoped_conductivity_over_relaxation_time_by_axis_1e18_per_ohm_m_s": {"a": {"900 K": 0.00025}, "c": {"900 K": 0.00019}}, "undoped_carriers_of_each_sign_per_cm3": {"900 K": 3400000000000000.0}, "fermi_level_below_the_valence_band_top_eV": {"300 K": [-0.08, -0.02, 0.06, 0.19], "600 K": [-0.25, -0.13, 0.0, 0.16], "900 K": [-0.45, -0.27, -0.09, 0.12]}, "conductivity_mass_in_electron_masses": {"300 K": [1.2, 1.3, 1.6, 2.8], "600 K": [2.0, 2.0, 2.2, 2.8], "900 K": [2.5, 2.5, 2.6, 2.9]}, "seebeck_mass_in_electron_masses": {"300 K": [0.96, 0.99, 1.2, 2.8], "600 K": [1.8, 1.8, 2.0, 3.3], "900 K": [2.7, 2.7, 2.8, 3.5]}, "highest_power_factor_over_relaxation_time_1e10_W_per_m_K2_s": {"300 K": 6.7, "600 K": 25, "900 K": 43}, "doping_at_that_power_factor_per_cm3": {"300 K": 1e+21, "600 K": 1e+21, "900 K": 1e+21}, "seebeck_coefficient_at_that_power_factor_microvolt_per_K": {"300 K": 82, "600 K": 159, "900 K": 210}, "with_a_coefficient_of_at_least_100_microvolt_per_K": {"highest_power_factor_over_relaxation_time_1e10_W_per_m_K2_s": {"300 K": 4.7}, "doping_at_that_power_factor_per_cm3": {"300 K": 4e+20}, "seebeck_coefficient_at_that_power_factor_microvolt_per_K": {"300 K": 100}}, "gap_of_these_bands_eV": 1.73}, "ground_state": {"method": "r²SCAN+rVV10", "program": "dft", "energy_above_hull_meV_per_atom": 0, "magnetic_order": "none"}, "notes_on_the_results": {"notes": ["The bands have a gap of 1.73 eV, against a gap of 1.82 eV without spin–orbit coupling.", "Within 0.3 eV of their top, the valence bands have maxima at Γ (one valley) and at Γ (one valley, 0.14 eV lower).", "The undoped values hang on the gap, and the coefficient above all on the assumption that electrons and holes have the same relaxation time. At 900 K they hold only for a perfect crystal, since a real one's defects can outnumber so few carriers. At 900 K the coefficient can be tens of μV/K off, since the sums count no state over 18 kT from the Fermi level. At 300 and 600 K the gap is too wide for the sums to give them.", "The highest power factor is sought among the dopings of 10¹⁷ to 10²¹ per cm³ that give the coefficient the carriers' own sign, and leave the Fermi level within 0.5 eV of the gap. At 300, 600 and 900 K it is still rising at one of those limits. At 300 K its coefficient is under 100 μV/K in size, so the carriers' own conduction of heat would leave a poor thermoelectric."]}, "run_times": {"this_property": ["r²SCAN single point, 2 runs (4 atoms): 5 s (81 k-points) and 7 s (392 k-points) on 4 vCPUs (Intel Xeon).", "r²SCAN single point with band energies, 2 runs (4 atoms, 81 k-points): 3 s (bands at 8 k-points) and 7 s (bands at 68 k-points) on 4 vCPUs.", "r²SCAN+SOC single point with band energies, 2 runs (4 atoms, 81 k-points): 12 s (bands at 48 k-points) and 12 s (bands at 70 k-points) on 4 vCPUs.", "r²SCAN+SOC single point with band energies (4 atoms, 81 k-points, bands at 130 k-points): 10 s on 16 vCPUs (AMD EPYC).", "BoltzTraP2, band interpolation and Boltzmann transport (4 atoms, 5 bands, 208 irreducible k-points): 5 s on 4 vCPUs (Intel Xeon).", "BoltzTraP2, band interpolation and search for valleys (4 atoms, 5 bands, 208 irreducible k-points): 4 s on 4 vCPUs (AMD EPYC).", "Together these used 6.3 vCPU-minutes."]}}